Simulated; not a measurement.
{"series": "Reduction of M(III) with 3 × chloride, at a net charge of 0, to M(II), with no proton", "what_changes": "the element M", "about": "These values are gathered from the members' own records, and the series may have further members that aren't given here. A pair of members is compared in the methods that have both. The methods disagree on it if two put it in opposite orders, each by more than any stated margin, and it's otherwise too close to tell if one is within that margin. Signs are counted likewise. A percentage is null where the mean size is within the margin. Agreement between methods doesn't show that they're right.", "quantities": [{"quantity": "standard potential against the hydrogen electrode, in V, with 12 outer waters", "methods_and_checks": ["Single points in def2-TZVPD and SMD water, with any CCSD(T) in a local approximation (DLPNO) and near its basis limit, on B3LYP-D4's structures and vibrations of the lowest forms that a learned potential proposed, at 25 °C. Any CCSD(T) has ωB97M-V's outer waters. All methods share their arrangements, which scatter by about 6 kJ/mol a solute, so small differences between members may be chance. Against 76 potentials that were measured, or follow from measured constants, ωB97M-V's values with 12 outer waters were 0.20 V off on average (34% of their mean size), with a mean error of +0.12. The other methods' average misses were: PBE0-D3(BJ) 0.19, r²SCAN-D4 0.31, CCSD(T) 0.08 (on 12). Between like-charged cases that differ only in the ion or the ligand, the 104 changes were off by 35% of their measured mean size, and 96% of the 83 of 0.2 V or more had the right sign. Within one oxidation state, the 46 changes were off by 14% of their measured mean size, and 100% of the 35 of 0.2 V or more had the right sign. The check of ωB97M-V, whose marks were 0.3 V, 50% and 85%, was passed."], "members": [{"member": "Mn", "note": "[MnCl₃(H₂O)₃] + e⁻ ⇌ [MnCl₃(H₂O)₂]⁻ + H₂O.", "ωB97M-V": 1.41, "PBE0-D3(BJ)": 1.43, "r²SCAN-D4": 0.86}, {"member": "Fe", "note": "[FeCl₃(H₂O)₃] + e⁻ ⇌ [FeCl₃(H₂O)₃]⁻.", "ωB97M-V": 0.9, "PBE0-D3(BJ)": 0.74, "r²SCAN-D4": 0.17}, {"member": "Ni", "note": "[NiCl₃(H₂O)₃] + e⁻ ⇌ [NiCl₃(H₂O)₃]⁻. Its record lists a doubt.", "ωB97M-V": 2.42, "PBE0-D3(BJ)": 2.3, "r²SCAN-D4": 1.72}], "agreement": {"margin": 0.05, "all methods": {"on_each_member's_sign": {"agree": 3, "disagree": 0}, "on_each_pair's_order": {"agree": 3, "disagree": 0}}, "PBE0-D3(BJ) against ωB97M-V": {"on_each_member's_sign": {"agree": 3, "disagree": 0}, "on_each_pair's_order": {"agree": 3, "disagree": 0}, "mean_difference": -0.0867, "mean_absolute_difference_as_percent_of_the_mean_size": 6.3, "mean_absolute_difference_in_changes_between_members_as_percent_of_their_mean_size": 11.8}, "r²SCAN-D4 against ωB97M-V": {"on_each_member's_sign": {"agree": 3, "disagree": 0}, "on_each_pair's_order": {"agree": 3, "disagree": 0}, "mean_difference": -0.66, "mean_absolute_difference_as_percent_of_the_mean_size": 41.9, "mean_absolute_difference_in_changes_between_members_as_percent_of_their_mean_size": 11.8}}}, {"quantity": "standard potential against the hydrogen electrode, in V, with no outer waters", "methods_and_checks": ["Single points in def2-TZVPD and SMD water, with any CCSD(T) in a local approximation (DLPNO) and near its basis limit, on B3LYP-D4's structures and vibrations of the lowest forms that a learned potential proposed, at 25 °C. Each species' form was chosen by ωB97M-V, allowing for outer waters, and so needn't be its lowest without them, or in another method. Against 76 potentials that were measured, or follow from measured constants, ωB97M-V's values with no outer waters were 0.47 V off on average (83% of their mean size), with a mean error of +0.43. The other methods' average misses were: PBE0-D3(BJ) 0.36, r²SCAN-D4 0.27, LC-ωPBE-D3(BJ) 0.44, CCSD(T) 0.29 (on 12). Between like-charged cases that differ only in the ion or the ligand, the 104 changes were off by 29% of their measured mean size, and 99% of the 83 of 0.2 V or more had the right sign. Within one oxidation state, the 46 changes were off by 18% of their measured mean size, and 100% of the 35 of 0.2 V or more had the right sign. The check of ωB97M-V, whose marks were 0.3 V, 50% and 85%, was missed."], "members": [{"member": "Mn", "note": "[MnCl₃(H₂O)₃] + e⁻ ⇌ [MnCl₃(H₂O)₂]⁻ + H₂O.", "ωB97M-V": 1.52, "PBE0-D3(BJ)": 1.22, "r²SCAN-D4": 0.72, "LC-ωPBE-D3(BJ)": 1.36}, {"member": "Fe", "note": "[FeCl₃(H₂O)₃] + e⁻ ⇌ [FeCl₃(H₂O)₂]⁻ + H₂O.", "ωB97M-V": 1.05, "PBE0-D3(BJ)": 0.7, "r²SCAN-D4": 0.13, "LC-ωPBE-D3(BJ)": 1.04}, {"member": "Co", "note": "[CoCl₃(H₂O)₃] + e⁻ ⇌ [CoCl₃(H₂O)₃]⁻.", "ωB97M-V": 1.97, "PBE0-D3(BJ)": 1.9, "r²SCAN-D4": 1.06, "LC-ωPBE-D3(BJ)": 1.74}, {"member": "Ni", "note": "[NiCl₃(H₂O)₃] + e⁻ ⇌ [NiCl₃(H₂O)₃]⁻. Its record lists a doubt.", "ωB97M-V": 2.29, "PBE0-D3(BJ)": 1.94, "r²SCAN-D4": 1.4, "LC-ωPBE-D3(BJ)": 2.04}], "agreement": {"margin": 0.05, "all methods": {"on_each_member's_sign": {"agree": 4, "disagree": 0}, "on_each_pair's_order": {"agree": 5, "disagree": 0, "too_close_to_tell": 1}}, "PBE0-D3(BJ) against ωB97M-V": {"on_each_member's_sign": {"agree": 4, "disagree": 0}, "on_each_pair's_order": {"agree": 5, "disagree": 0, "too_close_to_tell": 1}, "mean_difference": -0.268, "mean_absolute_difference_as_percent_of_the_mean_size": 15.7, "mean_absolute_difference_in_changes_between_members_as_percent_of_their_mean_size": 21.3}, "r²SCAN-D4 against ωB97M-V": {"on_each_member's_sign": {"agree": 4, "disagree": 0}, "on_each_pair's_order": {"agree": 6, "disagree": 0}, "mean_difference": -0.88, "mean_absolute_difference_as_percent_of_the_mean_size": 51.5, "mean_absolute_difference_in_changes_between_members_as_percent_of_their_mean_size": 9.1}, "LC-ωPBE-D3(BJ) against ωB97M-V": {"on_each_member's_sign": {"agree": 4, "disagree": 0}, "on_each_pair's_order": {"agree": 6, "disagree": 0}, "mean_difference": -0.162, "mean_absolute_difference_as_percent_of_the_mean_size": 9.5, "mean_absolute_difference_in_changes_between_members_as_percent_of_their_mean_size": 18.9}}}]}